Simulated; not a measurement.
{"formula": "ScCo2Al10", "space_group": "Cmcm", "property": "relaxed structure and formation energy", "method": {"name": "r²SCAN", "program": "dft", "known_error": "On alloys and other crystals with few anions or none in our tests, it missed measured formation enthalpies by 0.05 eV per atom and volumes by 1.5% on average. Its competing phases and elements may have used any of our builds. Put on one zero, their energies agreed within 0.13 meV per atom in nine of ten, but about one magnetic run in fifty ended in another state."}, "notes": ["A learned potential took the relaxation's first steps, and DFT finished it. No distortion of lower symmetry was looked for, except any that an order of spins or orbitals brings, so the crystal may be unstable against one.", "The hull is built from a list of measured and predicted phases of these elements, in the same method. Most of those were relaxed by a learned potential and then loosely by DFT, which in a few left the potential's cell as it was.", "In our tests the cohesive energies of 22 transition metals missed by 0.4 eV per atom on average, and a compound carries its elements' errors in proportion.", "The states at the Fermi level are averaged over about 0.1 eV.", "A label such as Al1 counts that element's sites, in the structure's order.", "The formation energy is relative to hcp Sc (ferromagnetic in r²SCAN, unlike the real metal; the moments lower that metal by about 40 meV per Sc atom), ferromagnetic fcc Co (lower in r²SCAN than its usual form) and fcc Al.", "Our list of phases has no other structure of this formula, so none was compared.", "r²SCAN puts the magnetic metals Cr, Fe and Co too low in energy beside many of their compounds, so one that has been made can seem unstable, most of all where that element is among its competing phases. In our tests, the formation energies of CoSb, Co₂P, Zr₂Co, HfCo₂, FeGe, FeSi and Cr₃Si lay about 0.1 to 0.2 eV per atom above measured ones, but those of Pt's alloys with Cr or Fe (CrPt₃, FePt, FePt₃ and Fe₃Pt) lay about as far below."], "values": {"formation_energy_eV_per_atom": -0.34, "energy_above_hull_meV_per_atom": 39, "cohesive_energy_eV_per_atom": 4.14, "band_gap_eV": 0.0, "states_at_fermi_level_per_eV_per_atom": 0.33, "unenhanced_sommerfeld_coefficient_mJ_per_K2_per_mol_of_atoms": 0.79, "density_g_per_cm3": 3.72, "volume_Å3_per_atom": 14.84, "magnetic_order": "none", "dimensions_of_bonding": 3, "is_polar": false, "nearest_neighbours_Å": {"Co–Al": 2.47, "Al–Al": 2.57, "Sc–Al": 3.02}, "neighbours": {"Sc": "14 Al at 3.02 to 3.22 Å and 4 Co at 3.34 Å", "Co": "10 Al at 2.47 to 2.67 Å and 2 Sc at 3.34 Å [icosahedron]", "Al1": "2 Co at 2.50 Å, 8 Al (2 at 2.63, 2 at 2.64 and 4 at 2.76 Å) and 2 Sc at 3.22 Å [distorted icosahedron]", "Al2": "2 Co at 2.55 Å, 8 Al at 2.57 to 2.90 Å and 2 Sc at 3.07 and 3.10 Å", "Al3 and Al5": "2 Co at 2.47 to 2.56 Å, 8 Al at 2.57 to 2.97 Å and 1 Sc at 3.02 to 3.06 Å", "Al4": "9 Al at 2.57 to 2.97 Å, 2 Co at 2.67 Å and 1 Sc at 3.07 Å"}, "lowest_mixture_of_other_formulas": [{"formula": "Co2Al9", "space_group": "P2_1/c", "share_of_atoms": 0.508, "formation_energy_eV_per_atom": -0.283, "structure_is_from": "the Materials Project"}, {"formula": "ScCoAl5", "space_group": "P4/mmm", "share_of_atoms": 0.323, "formation_energy_eV_per_atom": -0.477, "structure_is_by_analogy": true}, {"formula": "Sc2CoAl8", "space_group": "P4/mmm", "share_of_atoms": 0.169, "formation_energy_eV_per_atom": -0.478, "structure_is_from": "Alexandria"}], "energy_above_that_mixture_meV_per_atom": 39}, "structure": {"cell": {"a": 8.784, "b": 9.974, "c": 8.807}, "sites": [["Sc", "4c", 0, 0.1278, 0.25], ["Co", "8d", 0.25, 0.25, 0], ["Al", "8e", 0.225, 0, 0], ["Al", "8f", 0, 0.1522, 0.5969], ["Al", "8f", 0, 0.3743, 0.0517], ["Al", "8g", 0.1503, 0.6266, 0.25], ["Al", "8g", 0.227, 0.3609, 0.25]], "relaxed_in": "r²SCAN", "before_relaxation": {"source": "a guess, made by putting other elements into a known structure and scaling its cell", "space_group": "Cmcm", "cell": {"a": 8.815, "b": 10.024, "c": 8.822}, "sites": [["Sc", "4c", 0, 0.1268, 0.25], ["Co", "8d", 0.25, 0.25, 0], ["Al", "8e", 0.2273, 0, 0], ["Al", "8f", 0, 0.1569, 0.5966], ["Al", "8f", 0, 0.374, 0.0488], ["Al", "8g", 0.1515, 0.6294, 0.25], ["Al", "8g", 0.2251, 0.3592, 0.25]]}}, "notes_on_the_results": {"notes": ["No lower state came from starting with parallel or opposed spins."]}, "run_times": {"relaxation_and_ground_state": ["The learned potential PET-OMat, first guess at the structure, which DFT may not use (26 atoms): 8 s on 4 vCPUs (AMD EPYC).", "r²SCAN single point (26 atoms, 32 k-points, spin-polarised): 29 s on 4 vCPUs (AMD EPYC).", "r²SCAN single point, 11 runs: from 6 s (26 atoms, 96 k-points, light settings) to 30 s (52 atoms, 48 k-points, spin-polarised, light settings) on 16 vCPUs (AMD EPYC), summing to 2.9 min.", "r²SCAN relaxation (26 atoms, 108 k-points, 5 steps): 12 s on 16 vCPUs (AMD EPYC).", "r²SCAN single point with band energies (26 atoms, 128 k-points, bands at 123 k-points): 18 s on 16 vCPUs (AMD EPYC).", "Together these used 56 vCPU-minutes."]}}